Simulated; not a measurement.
{"formula": "BaIn2P2", "space_group": "P2_1/m", "property": "band gap", "method": {"name": "HSE06, without phonons or spin–orbit coupling, but for the values that name the coupling", "program": "dft"}, "notes": ["Coordinates of k are in the reciprocal axes of the conventional cell."], "caution": "The crystal's structure or ground state is in some doubt; see the notes after the results.", "values": {"band_gap_eV": 0.95, "gap_type": "direct", "valence_top_at": "zone-boundary point k = (0.5, 0, −0.5)", "conduction_bottom_at": "zone-boundary point k = (0.5, 0, −0.5)", "least_direct_gap_eV": 0.95, "band_gap_with_spin_orbit_eV": 0.95}, "structure": {"cell": {"a": 10.015, "b": 4.187, "c": 13.033, "beta": 95.31}, "sites": [["Ba", "2e", 0.0525, 0.25, 0.344], ["Ba", "2e", 0.66, 0.25, 0.9106], ["In", "2e", 0.0525, 0.25, 0.9041], ["In", "2e", 0.2724, 0.25, 0.7828], ["In", "2e", 0.4541, 0.25, 0.3365], ["In", "2e", 0.6872, 0.25, 0.467], ["P", "2e", 0.1079, 0.25, 0.1053], ["P", "2e", 0.1755, 0.25, 0.5888], ["P", "2e", 0.5773, 0.25, 0.1629], ["P", "2e", 0.7036, 0.25, 0.6669]], "relaxed_in": "r²SCAN+rVV10", "starting_structure": "a measured one from the Crystallography Open Database"}, "ground_state": {"method": "r²SCAN+rVV10", "program": "dft", "energy_above_hull_meV_per_atom": 0, "band_gap_eV": 0.69, "magnetic_order": "none"}, "notes_on_the_results": {"notes": ["Spin–orbit coupling doesn't change the gap in r²SCAN on this structure, and so is taken not to change HSE06's.", "The remaining notes are on the crystal's structure and ground state.", "Learned potentials relaxed some other structures of this formula and put them higher, and DFT didn't calculate them, so one may still be lower."], "on_the_method": {"known_error": "In our tests on 27 semiconductors to which it gave under 1 eV, HSE06 missed the measured gap by 0.2 eV on average."}}, "run_times": {"this_property": ["HSE06 single point with band energies (20 atoms, 30 k-points, bands at 4 k-points): 38 s on 32 vCPUs (AMD EPYC).", "r²SCAN single point (20 atoms, 20 k-points): 11 s on 4 vCPUs (AMD EPYC).", "r²SCAN single point (20 atoms, 72 k-points): 12 s on 16 vCPUs (AMD EPYC).", "r²SCAN single point with band energies, 3 runs (20 atoms, 48 k-points): from 9 s (bands at 17 k-points) to 27 s (bands at 99 k-points) on 16 vCPUs (AMD EPYC), summing to 45 s.", "r²SCAN+SOC single point with band energies (20 atoms, 30 k-points, with a search for the band edges over many further k-points): 57 s on 16 vCPUs (AMD EPYC).", "Together these used 51 vCPU-minutes.", "Of these, the runs added for a study of the band edges with spin–orbit coupling (methods run: r²SCAN, r²SCAN+SOC) used 31 vCPU-minutes.", "A calculation may also rest on runs that weren't added for it."]}}